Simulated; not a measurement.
{"series": "Crystals of M(C8H10)(CO)3 (C8H10 is Cc1cccc(C)c1)", "what_changes": "the metal M, or the crystal's form", "about": "These values are gathered from the members' own records, and the series may have further members that aren't given here. A pair of members is compared in the methods that have both. The methods disagree on it if two put it in opposite orders, each by more than any stated margin, and it's otherwise too close to tell if one is within that margin. Signs are counted likewise. A percentage is null where the mean size is within the margin. Agreement between methods doesn't show that they're right.", "quantities": [{"quantity": "the static energy of sublimation, in kJ/mol", "methods_and_checks": ["Plane-wave PAW DFT in VASP 6.6.1, at 520 eV, without spin–orbit coupling. rev-vdW-DF2 relaxed the crystal, with its cell and in its starting symmetry unless a mode at Γ proved clearly unstable, and the free molecule. r²SCAN-D4, r²SCAN+rVV10 and, in all but the dearest crystals, PBE0-D4 are single points on those structures. The compound is taken to stay this crystal and to evaporate whole: melting, other crystal forms, the loss of a ligand and decomposition weren't calculated, so a value doesn't show that it can be sublimed. In a check against measurements, rev-vdW-DF2 met our marks for enthalpies and temperatures, but missed our mark for changes between like compounds. They're mostly halides, carbonyls, cyclopentadienyls and β-diketonates, with no amide or alkoxide. Some vibrations, single points and gases' shapes were redone after its first scores. On 69 measured crystals the enthalpy's mean error was 13% in rev-vdW-DF2, 13% in r²SCAN-D4, 19% in r²SCAN+rVV10 and 11% in PBE0-D4, with biases of +8%, +3%, +17% and +3%. Part of that is the measurements', as two of one compound differ by 13% on average, in the 39 that have several. In rev-vdW-DF2 the change between 92 like pairs was off by 14 kJ/mol (81% of its mean size), with the right sign in 40 of the 53 changes of 10 kJ/mol or more. On 29, the kelvins at which a measured pressure is reached were off by 8%, 12%, 8% and 12%, in that order of methods, and the pressures by a mean 1.0, 1.6, 1.0 and 1.7 powers of ten. For the 16 metal-organics, hypothetical packings included, log10 of the calculated pressure over the measured one averaged +1.2, +1.9, +0.1 and +2.4, and 9 M(acac)3's entropies of sublimation were 12 to 20% too high, which r²SCAN+rVV10's high enthalpies offset. Hypothetical packings were off by 24% in 25 enthalpies and 15% in 6 temperatures, in rev-vdW-DF2. The worst temperature, ZrBr4's, was off by -44%."], "members": [{"member": "Cr(C8H10)(CO)3 in P2_1/m, COD 2203490", "note": "Free Cr(C8H10)(CO)3 has 1 mode under 15 cm⁻¹ in size. Unless it's only a group's turning, such a mode swings too far in the harmonic model, and each may overstate the pressure two to four times.", "rev-vdW-DF2": 106.4, "r²SCAN-D4": 102.2, "r²SCAN+rVV10": 112.5, "PBE0-D4": 101.0}, {"member": "Mo(C8H10)(CO)3 in P2_1/m, hypothetical, packed as its analogue in COD 2203490", "rev-vdW-DF2": 110.3, "r²SCAN-D4": 105.3, "r²SCAN+rVV10": 117.5, "PBE0-D4": 104.8}, {"member": "W(C8H10)(CO)3 in P2_1/m, hypothetical, packed as its analogue in COD 2203490", "rev-vdW-DF2": 113.8, "r²SCAN-D4": 108.6, "r²SCAN+rVV10": 121.2, "PBE0-D4": 110.2}], "agreement": {"margin": 2.0, "all methods": {"on_each_member's_sign": {"agree": 3, "disagree": 0}, "on_each_pair's_order": {"agree": 3, "disagree": 0}}, "r²SCAN-D4 against rev-vdW-DF2": {"on_each_member's_sign": {"agree": 3, "disagree": 0}, "on_each_pair's_order": {"agree": 3, "disagree": 0}, "mean_difference": -4.8, "mean_absolute_difference_as_percent_of_the_mean_size": 4.4, "mean_absolute_difference_in_changes_between_members_as_percent_of_their_mean_size": 13.5}, "r²SCAN+rVV10 against rev-vdW-DF2": {"on_each_member's_sign": {"agree": 3, "disagree": 0}, "on_each_pair's_order": {"agree": 3, "disagree": 0}, "mean_difference": 6.9, "mean_absolute_difference_as_percent_of_the_mean_size": 6.3, "mean_absolute_difference_in_changes_between_members_as_percent_of_their_mean_size": 17.6}, "PBE0-D4 against rev-vdW-DF2": {"on_each_member's_sign": {"agree": 3, "disagree": 0}, "on_each_pair's_order": {"agree": 3, "disagree": 0}, "mean_difference": -4.83, "mean_absolute_difference_as_percent_of_the_mean_size": 4.4, "mean_absolute_difference_in_changes_between_members_as_percent_of_their_mean_size": 25.7}}}, {"quantity": "the temperature at which the crystal's vapour pressure is 133 Pa, in K", "methods_and_checks": ["Plane-wave PAW DFT in VASP 6.6.1, at 520 eV, without spin–orbit coupling. rev-vdW-DF2 relaxed the crystal, with its cell and in its starting symmetry unless a mode at Γ proved clearly unstable, and the free molecule. r²SCAN-D4, r²SCAN+rVV10 and, in all but the dearest crystals, PBE0-D4 are single points on those structures. The compound is taken to stay this crystal and to evaporate whole: melting, other crystal forms, the loss of a ligand and decomposition weren't calculated, so a value doesn't show that it can be sublimed. Every method shares rev-vdW-DF2's harmonic vibrations. The crystal has no thermal expansion or disorder, which overstates the entropy of sublimation and the pressure. The gas is ideal, with one conformer and any mirror image. Above its melting point the real pressure is the liquid's, which is lower. In a check against measurements, rev-vdW-DF2 met our marks for enthalpies and temperatures, but missed our mark for changes between like compounds. They're mostly halides, carbonyls, cyclopentadienyls and β-diketonates, with no amide or alkoxide. Some vibrations, single points and gases' shapes were redone after its first scores. On 69 measured crystals the enthalpy's mean error was 13% in rev-vdW-DF2, 13% in r²SCAN-D4, 19% in r²SCAN+rVV10 and 11% in PBE0-D4, with biases of +8%, +3%, +17% and +3%. Part of that is the measurements', as two of one compound differ by 13% on average, in the 39 that have several. In rev-vdW-DF2 the change between 92 like pairs was off by 14 kJ/mol (81% of its mean size), with the right sign in 40 of the 53 changes of 10 kJ/mol or more. On 29, the kelvins at which a measured pressure is reached were off by 8%, 12%, 8% and 12%, in that order of methods, and the pressures by a mean 1.0, 1.6, 1.0 and 1.7 powers of ten. For the 16 metal-organics, hypothetical packings included, log10 of the calculated pressure over the measured one averaged +1.2, +1.9, +0.1 and +2.4, and 9 M(acac)3's entropies of sublimation were 12 to 20% too high, which r²SCAN+rVV10's high enthalpies offset. Hypothetical packings were off by 24% in 25 enthalpies and 15% in 6 temperatures, in rev-vdW-DF2. The worst temperature, ZrBr4's, was off by -44%."], "members": [{"member": "Cr(C8H10)(CO)3 in P2_1/m, COD 2203490", "note": "Free Cr(C8H10)(CO)3 has 1 mode under 15 cm⁻¹ in size. Unless it's only a group's turning, such a mode swings too far in the harmonic model, and each may overstate the pressure two to four times.", "rev-vdW-DF2": 382.0, "r²SCAN-D4": 366.0, "r²SCAN+rVV10": 405.0, "PBE0-D4": 361.0}, {"member": "Mo(C8H10)(CO)3 in P2_1/m, hypothetical, packed as its analogue in COD 2203490", "rev-vdW-DF2": 397.0, "r²SCAN-D4": 377.0, "r²SCAN+rVV10": 424.0, "PBE0-D4": 375.0}, {"member": "W(C8H10)(CO)3 in P2_1/m, hypothetical, packed as its analogue in COD 2203490", "rev-vdW-DF2": 412.0, "r²SCAN-D4": 392.0, "r²SCAN+rVV10": 441.0, "PBE0-D4": 398.0}], "agreement": {"margin": 5.0, "all methods": {"on_each_member's_sign": {"agree": 3, "disagree": 0}, "on_each_pair's_order": {"agree": 3, "disagree": 0}}, "r²SCAN-D4 against rev-vdW-DF2": {"on_each_member's_sign": {"agree": 3, "disagree": 0}, "on_each_pair's_order": {"agree": 3, "disagree": 0}, "mean_difference": -18.7, "mean_absolute_difference_as_percent_of_the_mean_size": 4.7, "mean_absolute_difference_in_changes_between_members_as_percent_of_their_mean_size": 13.3}, "r²SCAN+rVV10 against rev-vdW-DF2": {"on_each_member's_sign": {"agree": 3, "disagree": 0}, "on_each_pair's_order": {"agree": 3, "disagree": 0}, "mean_difference": 26.3, "mean_absolute_difference_as_percent_of_the_mean_size": 6.6, "mean_absolute_difference_in_changes_between_members_as_percent_of_their_mean_size": 20.0}, "PBE0-D4 against rev-vdW-DF2": {"on_each_member's_sign": {"agree": 3, "disagree": 0}, "on_each_pair's_order": {"agree": 3, "disagree": 0}, "mean_difference": -19.0, "mean_absolute_difference_as_percent_of_the_mean_size": 4.8, "mean_absolute_difference_in_changes_between_members_as_percent_of_their_mean_size": 26.7}}}]}